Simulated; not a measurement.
{"formula": "Sc3Co8Ga", "space_group": "R3m", "property": "magnetic moments under pressure", "method": {"name": "r²SCAN, from cells of slightly less and more volume with the shape and atoms relaxed, at 0 K", "program": "dft", "known_error": "In our tests of r²SCAN on three strongly magnetic metals, the net moment's fall with pressure was within 12% of the measured one in two of them, but three times too small in YFe₂, and in 29 crystals whose d ln m/d ln V was 1 or more, another meta-GGA found no magnetic order in half, and typically differed by a factor of two in the rest."}, "notes": ["The remaining notes are on the crystal's structure and ground state.", "r²SCAN puts the magnetic metals Cr, Fe and Co too low in energy beside many of their compounds, so one that has been made can seem unstable, most of all where that element is among its competing phases.", "r²SCAN can give a metal moments that are too large, or that the real one lacks, and can choose the wrong order."], "caution": "Some of these results are doubtful; see the notes after them.", "values": {"log_moment_slope_with_log_volume": 1.1, "hydrostatic_bulk_modulus_GPa": 140}, "structure": {"cell": {"a": 4.853, "c": 23.635}, "sites": [["Sc", "3a", 0, 0, 0], ["Sc", "3a", 0, 0, 0.1281], ["Sc", "3a", 0, 0, 0.5081], ["Co", "3a", 0, 0, 0.3145], ["Co", "3a", 0, 0, 0.8155], ["Co", "9b", 0.1642, 0.8358, 0.8998], ["Co", "9b", 0.1671, 0.8329, 0.3976], ["Ga", "3a", 0, 0, 0.6307]], "relaxed_in": "r²SCAN", "starting_structure": "a calculated one from the Alexandria database"}, "ground_state": {"method": "r²SCAN", "program": "dft", "energy_above_hull_meV_per_atom": 29, "magnetic_order": "ferromagnetic"}, "notes_on_the_results": {"notes": ["With 2% less and more volume (steps of 0.02 in ln V), and the shape and atoms relaxed, in the same magnetic order, the pressure changes by +2.89 and −2.70 GPa, which is a bulk modulus of 140 GPa. Each 1% of volume changes a by 0.36% and c by 0.29%.", "The integral of the spin density's size, which is 1.39 μB per atom, changes by −2.35% when squeezed and by +2.04% when stretched, so d ln m/d ln V is 1.10. The net moment changes by −0.268 and +0.207 μB per formula unit.", "In this method a strain lowers the structure's energy, so it is mechanically unstable, and these results are for it with its symmetry kept."]}, "run_times": {"this_property": ["r²SCAN relaxation in a fixed cell, 7 runs (12 atoms, 500 k-points, spin-polarised): from 32 s (3 steps) to 2.0 min (4 steps) on 16 vCPUs, summing to 7.1 min."]}}